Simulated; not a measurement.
{"formula": "Ge2Sb2Se5", "space_group": "P-3m1", "property": "dielectric response", "method": {"name": "r²SCAN perturbation theory for the field, and r²SCAN+rVV10 finite displacements for the vibrations, at 0 K", "program": "dft", "known_error": "In our tests against measurements, in r²SCAN, electronic permittivities of main-group and closed-shell compounds were typically 4% too high (65 crystals)."}, "notes": ["In our tests on crystals that have gaps under 1.5 eV and no Pb or Bi, the electronic permittivity was up to 40% off.", "The indices and the reflectance, at normal incidence, hold well below the gap and above the vibrations, and the polarisability is by Clausius and Mossotti's relation. A single permittivity is a mean over directions, and the single index and the reflectance follow from the mean electronic permittivity. The principal indices are listed lowest first, and the birefringence is their spread.", "Tensors have x along a and y in the plane of a and b, and a Born tensor is that of the atom at its site's listed position, with a row for each direction of the field. An element's sites are numbered in the structure's order.", "The listed frequencies are harmonic, at Γ and transverse, with each degenerate set given once, and a negative one is imaginary. Stability away from Γ wasn't calculated.", "The values leave out spin–orbit coupling."], "caution": "Some of these results are doubtful; see the notes after them.", "values": {"static_permittivity": null, "electronic_permittivity": 28.0, "ionic_permittivity": null, "refractive_index": 5.3, "principal_refractive_indices": [4.413, 5.685, 5.685], "birefringence": 1.272, "reflectance_below_the_gap": 0.466, "electronic_polarisability_Å3_per_formula_unit": 48.1, "static_permittivity_tensor": null, "electronic_permittivity_tensor": [[32.3, 0, 0], [0, 32.3, 0], [0, 0, 19.5]], "born_charges_e": [{"site": "Ge", "mean": 5.69, "tensor": [[6.87, 0, 0], [0, 6.87, 0], [0, 0, 3.34]]}, {"site": "Sb", "mean": 6.47, "tensor": [[8.1, 0, 0], [0, 8.1, 0], [0, 0, 3.19]]}, {"site": "Se1", "mean": -5.53, "tensor": [[-6.7, 0, 0], [0, -6.7, 0], [0, 0, -3.18]]}, {"site": "Se2", "mean": -4.18, "tensor": [[-5.61, 0, 0], [0, -5.61, 0], [0, 0, -1.32]]}, {"site": "Se3", "mean": -5.21, "tensor": [[-6.01, 0, 0], [0, -6.01, 0], [0, 0, -3.63]]}], "infrared_active_frequencies_cm-1": [-61, 56, 88, 123, 138, 139, 158, 206], "permittivity_that_each_adds": null, "other_optical_frequencies_cm-1": [30, 53, 79, 102, 132, 140, 189, 210], "highest_polar_longitudinal_frequency_cm-1": 208}, "structure": {"cell": {"a": 3.997, "c": 16.174}, "sites": [["Ge", "2d", "1/3", "2/3", 0.0998], ["Sb", "2c", 0, 0, 0.3156], ["Se", "1a", 0, 0, 0], ["Se", "2d", "1/3", "2/3", 0.4114], ["Se", "2d", "1/3", "2/3", 0.8027]], "relaxed_in": "r²SCAN+rVV10", "starting_structure": "a calculated one, made by putting other elements into a structure from the Materials Project or the Crystallography Open Database and relaxing it with the learned potential PET-OMat"}, "ground_state": {"method": "r²SCAN+rVV10", "program": "dft", "energy_above_hull_meV_per_atom": 41, "magnetic_order": "none"}, "notes_on_the_results": {"notes": ["The least direct gap is only 0.31 eV in r²SCAN+rVV10, whose gaps are usually too narrow, so the electronic permittivity and the figures that grow with it may be too large. In our tests r²SCAN's ε∞ was 7% above measurement in GaAs, but 29% in Cu₂O, whose band edge has d states.", "The static permittivity is too unsure to count as a result. A vibration at Γ is imaginary, at 61i cm⁻¹, so in r²SCAN+rVV10 the crystal would distort, unless zero-point motion or heat holds it. The ions' response holds only at a minimum. Moving the atoms along the vibration at 61i cm⁻¹ would lower the space group to Cm or C2, or further, depending on how its components are combined. From the electrons and the real vibrations alone, the static permittivity would be 49.2 in the plane of a and b and 30.9 along c, with a mean of 43.1. That leaves out a polar vibration that came out imaginary or at zero, so a real crystal's value may be far higher for a field along that vibration's dipole.", "The lowest optical vibration's kinetic energy is 50% Ge and 43% Se, and the highest one's 51% Se and 49% Sb.", "By site, the lowest vibration's kinetic energy is 50% Ge, 17% Se3, 14% Se1 and 11% Se2.", "The structure's symmetry forbids piezoelectricity.", "The remaining notes are on the crystal's structure and ground state.", "In r²SCAN+rVV10, a gap as narrow as this crystal's is often half the real one, or less."]}, "run_times": {"this_property": ["r²SCAN+rVV10 finite-difference Γ-point phonons with their ground state (9 atoms, 225 k-points): 3.9 min on 4 vCPUs (Intel Xeon Platinum 8488C).", "r²SCAN DFPT permittivity and Born charges with their ground state (9 atoms, 225 k-points, 3,528-point k-mesh for the density and further k-points of its own for the field's response): 84 s on 16 vCPUs (Intel Xeon 6975P-C).", "Together these used 38 vCPU-minutes."]}}